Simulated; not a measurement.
{"formula": "LaBO3", "space_group": "P2_1/m", "property": "lattice thermal conductivity", "of": {"temperature_K": 600}, "method": {"name": "the phonons' Boltzmann equation with three-phonon, four-phonon and isotope scattering, and wave-like tunnelling between branches, on forces from r²SCAN", "program": "The DFT code, phono3py 4.13 and FourPhonon 1.3, with our own scripts for the force constants", "known_error": "In our tests near 300 K, some in PBEsol, crystals that were too anharmonic for this method or had imaginary modes came out at 0.3 to 4 times the measured value."}, "notes": ["An element's sites are numbered in the order in which the structure lists them.", "Wavevectors q are in the reciprocal axes of the conventional cell.", "The remaining notes are on the crystal's structure and ground state.", "A real form can lie above another if it is made at high pressure or temperature. DFT can also misrank two forms, as r²SCAN puts rutile above anatase, and hcp Co above bcc.", "The gap in r²SCAN is typically 20 to 30% too narrow, by our tests."], "caution": "Some of these results are doubtful; see the notes after them.", "structure": {"cell": {"a": 4.188, "b": 5.09, "c": 6.339, "beta": 107.87}, "sites": [["La", "2e", 0.12, 0.25, 0.2756], ["B", "2e", 0.4974, 0.25, 0.753], ["O", "2e", 0.8264, 0.25, 0.8836], ["O", "4f", 0.3421, 0.0173, 0.6721]], "relaxed_in": "r²SCAN", "starting_structure": "a measured one from the Crystallography Open Database"}, "values": {"conductivity_W_per_m_K": null}, "ground_state": {"method": "r²SCAN", "program": "dft", "energy_above_hull_meV_per_atom": 16, "magnetic_order": "none"}, "notes_on_the_results": {"notes": ["The conductivity isn't settled, since at 600 K the calculated widths of its phonons are on average 12.5% of their frequencies, and we trust this perturbation theory only up to 8%. Without four-phonon scattering, whose calculated rates are unsure once they are so high, the mean width would be 7.5%. The fitted force constants give no imaginary phonon.", "The solution itself came to 1.40 W/(m K), as a mean over directions. That and the figures below may be far off, and count as no values. In our tests, crystals that were too anharmonic mostly came out at 0.4 to 0.9 times their measured conductivities, but CuI at 4 times. The force constants were fitted to the forces in 142 randomly displaced supercells, with Born charges found by perturbation theory with r²SCAN.", "By direction, the solution came to 1.60 W/(m K) along a, 1.46 along b and 1.00 along c, and its principal values are 0.98, 1.46 and 1.76. The lowest lies 9° from c.", "The heat capacity is 2.77 MJ/(m³ K). In displacements as large as classical thermal motion's, the cubic forces are 19% of the harmonic ones. The strongest bonds set that figure, which says little of a loosely held atom. Over all the modes, most of which carry little heat, the phonons' widths are on average 12.5% of their frequencies, and would be 7.5% without four-phonon scattering. Four-phonon collisions make 31% of the scattering of those that carry the heat.", "Half of the heat is carried by phonons below 65 cm⁻¹, and nine tenths below 327, in a spectrum that reaches 1373 and whose widest gap runs from 967 to 1234. Half is carried by free paths of over 3.3 nm, in modes that hold 1.2% of the heat capacity. Half is carried by phonons that are faster than 2.7 km/s, and half by those that live longer than 1.1 ps. These medians follow whichever modes still carry the heat, so more scattering can raise them.", "By frequency, in steps of 100 cm⁻¹ from zero, the shares of the heat are 65, 15, 9, 4, 0, 2 and 3%, with 3% above 700. By branch, counted from the lowest at each wavevector, the first 6 carry 21, 25, 18, 2, 3 and 3%, and the other 24 together 26%.", "These are the 8 modes with the largest shares of the heat on this mesh of 1,287 wavevectors, each with its number of equivalent wavevectors, its frequency, speed and lifetime, and their joint share: branch 3 at q = (1/13, 0, 0), ×2, 42 cm⁻¹, 6.6 km/s, 11 ps, 5.1%; branch 2 at q = (0, 0, 1/9), ×2, 15 cm⁻¹, 2.5 km/s, 40 ps, 2.5%; branch 3 at q = (0, 0, 1/9), ×2, 35 cm⁻¹, 6.1 km/s, 6.0 ps, 2.2%; branch 2 at q = (0, 1/11, 0), ×2, 22 cm⁻¹, 3.8 km/s, 14 ps, 2.0%; branch 3 at q = (1/13, 0, −1/9), ×2, 38 cm⁻¹, 5.3 km/s, 6.8 ps, 2.0%; branch 2 at q = (1/13, 0, 0), ×2, 24 cm⁻¹, 3.6 km/s, 12 ps, 1.6%; branch 2 at q = (1/13, 1/11, 0), ×4, 32 cm⁻¹, 3.6 km/s, 6.5 ps, 1.5%; branch 2 at q = (1/13, 1/11, −1/9), ×4, 30 cm⁻¹, 3.1 km/s, 8.3 ps, 1.4%. The modes nearest Γ also stand for the longer waves that the mesh misses, so their shares, and those of the lowest frequencies, depend on the mesh. The four-phonon rates are sampled at random, so the lifetime and share of a mode that is scattered mostly that way can be far off.", "It would be 38% higher without four-phonon scattering, 1% higher with one isotope of each element, and the same by relaxation times, which treat every collision as resisting the flow. Tunnelling between modes gives 37% of it, or 0.52 W/(m K), which is left out of the shares of the heat above. Our own correction for the longest sound waves, which phono3py's mesh samples poorly, gives 8% of the conductivity. In grains of 100 nm, whose walls scatter every phonon, it is 1.30 W/(m K), or 93% as much. Of the heat in those grains, tunnelling aside, half is carried below 74 cm⁻¹ and nine tenths below 351, and the lowest three branches carry 60%. With the bulk crystal's tunnelling, the conductivity within such a grain is 1.45 W/(m K) along a, 1.40 along b and 0.91 along c. Tunnelling isn't calculated again for the mean values without four-phonon scattering, with one isotope of each element and in grains, but is held at 0.52 W/(m K).", "By the fitted force constants, the lowest optical mode at Γ is 87 cm⁻¹, moving the atoms mostly along b, with 71% of its kinetic energy on La and 25% on O (25% on O2); and the lowest mode of the waves that double the cell, at q = (0, 0, 1/2), is 47 cm⁻¹, moving the atoms mostly along a, with 76% of its kinetic energy on La and 20% on O (14% on O2).", "At 600 K its phonons are strongly damped. Heat then also shifts their frequencies, which is left out, and can change the value by a third or more.", "A separate calculation of its harmonic spectrum, by frozen waves, found no imaginary mode at its own wavevectors.", "The remaining notes are on the crystal's structure and ground state.", "The crystal lies 16 meV per atom above another structure of this formula, a measured one (COD 2208746) in space group Pnma."]}, "run_times": {"this_property": ["Drawing of randomly displaced supercells: 2 s on 4 vCPUs (AMD EPYC).", "r²SCAN single point, 144 runs: from 9 s (30 atoms, 6 k-points) to 32 s (50 atoms, 2×2×2 k-mesh) on 4 vCPUs (AMD EPYC), summing to 45 min.", "r²SCAN single point, 2 runs (50 atoms, 12 k-points): 11 to 13 s each on 16 vCPUs (AMD EPYC).", "r²SCAN DFPT permittivity and Born charges with their ground state (10 atoms, 72 k-points, further k-points of its own for the field's response): 8 s on 16 vCPUs (AMD EPYC).", "phono3py and FourPhonon, phonon Boltzmann transport with three-phonon scattering and randomly sampled four-phonon processes, after a fit of force constants to given forces (10 atoms, 1,287 three-phonon q-points): 6.4 min on 16 vCPUs (Intel Xeon).", "Together these used 4.9 vCPU-hours."]}}